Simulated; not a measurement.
{"formula": "NaAgRuF6", "space_group": "P-31c", "property": "relaxed structure and formation energy", "method": {"name": "r²SCAN", "program": "dft", "known_error": "On oxides and halides in our tests, it missed measured formation enthalpies by 0.07 eV per atom and volumes by 1% on average. Its competing phases and elements may have used any of our builds. Put on one zero, their energies agreed within 0.13 meV per atom in nine of ten, but about one magnetic run in fifty ended in another state."}, "notes": ["A learned potential took the relaxation's first steps, and DFT finished it. No distortion of lower symmetry was looked for, except any that an order of spins or orbitals brings, so the crystal may be unstable against one.", "The hull is built from a list of measured and predicted phases of these elements, in the same method. Most of those were relaxed by a learned potential and then loosely by DFT, which in a few left the potential's cell as it was.", "In our tests the cohesive energies of 22 transition metals missed by 0.4 eV per atom on average, and a compound carries its elements' errors in proportion.", "The formation energy is relative to bcc Na, fcc Ag, hcp Ru and F₂ molecules.", "Our list of phases has no other structure of this formula, so none was compared.", "The calculation leaves out spin–orbit coupling, which is strong on Ru, and can change or remove the moments, and with them the order and any gap.", "r²SCAN can choose the wrong magnetic order, or give one to a crystal that really has none."], "caution": "Some of these results are doubtful; see the notes after them.", "structure": {"cell": {"a": 5.648, "c": 9.503}, "sites": [["Na", "2c", "1/3", "2/3", 0.25], ["Ag", "2b", 0, 0, 0], ["Ru", "2d", "2/3", "1/3", 0.25], ["F", "12i", 0.0473, 0.3865, 0.6358]], "relaxed_in": "r²SCAN", "before_relaxation": {"source": "a calculated one from the Alexandria database", "space_group": "P-31c", "cell": {"a": 5.747, "c": 9.647}, "sites": [["Na", "2c", "1/3", "2/3", 0.25], ["Ag", "2b", 0, 0, 0], ["Ru", "2d", "2/3", "1/3", 0.25], ["F", "12i", 0.0472, 0.3861, 0.6363]]}}, "values": {"formation_energy_eV_per_atom": -2.082, "energy_above_hull_meV_per_atom": 16, "cohesive_energy_eV_per_atom": 3.81, "band_gap_eV": 0.38, "gap_is_direct": false, "least_direct_gap_eV": 0.46, "density_g_per_cm3": 4.38, "volume_Å3_per_atom": 14.59, "magnetic_order": "ferromagnetic", "kind_of_order_is_decided_in_this_method": false, "net_moment_μB_per_formula_unit": 2.0, "dimensions_of_bonding": 3, "is_polar": false, "nearest_neighbours_Å": {"Ru–F": 1.93, "Na–F": 2.29, "Ag–F": 2.43}, "neighbours": {"Na": "6 F at 2.29 Å [NaF₆ octahedron, angles 71 to 99°]", "Ag": "6 F at 2.43 Å [AgF₆ octahedron, angles 86 to 94°]", "Ru": "6 F at 1.93 Å [RuF₆ octahedron]", "F": "1 Ru at 1.93 Å, 1 Na at 2.29 Å and 1 Ag at 2.43 Å"}, "shortest_distances_of_other_pairs_Å": {"Na–Ru": 3.26}, "lowest_mixture_of_other_formulas": [{"formula": "Ag2RuF6", "space_group": "P4_2/mnm", "share_of_atoms": 0.5, "formation_energy_eV_per_atom": -1.669, "structure_is_from": "OQMD"}, {"formula": "Na2RuF6", "space_group": "P4_2/mnm", "share_of_atoms": 0.5, "formation_energy_eV_per_atom": -2.527, "structure_is_by_analogy": true}], "energy_above_that_mixture_meV_per_atom": 16}, "notes_on_the_results": {"notes": ["The lowest orders that were compared lie within 1 meV per magnetic atom of each other, so in this method the crystal would order only below about 10 K, if at all, unless other pairs of spins couple more strongly.", "Through its 6 F, Na shares edges with 3 Ru, and corners with 6 Ag. Through its 6 F, Ag shares corners with 6 Na and 6 Ru. Through its 6 F, Ru shares edges with 3 Na, and corners with 6 Ag.", "The magnetic order is undecided, since the lowest states are too close to rank with confidence.", "The gap depends on the order: in r²SCAN and on the same k-points, another state, with opposed spins and no net moment, has a gap that is 0.11 eV wider.", "A distortion to a lower symmetry strains the crystal by up to 0.9% and shifts atoms by up to 0.05 Å, which is averaged out in the structure that is given. Before that averaging, Ru has 6 F (4 at 1.92 and 2 at 1.95 Å).", "The band gap is indirect, from Γ to M. Both edges of the gap belong to the minority spin. The least direct gap within one spin lies at Γ.", "Without a U, the gap in r²SCAN of a compound with moments on an open d shell can be several times too narrow."]}, "run_times": {"relaxation_and_ground_state": ["The learned potential PET-MAD, first guess at the structure, which DFT may not use (18 atoms): 15 s on 4 vCPUs (AMD EPYC).", "r²SCAN single point, 2 runs (18 atoms, spin-polarised): 16 s (75 k-points, light settings) and 35 s (48 k-points) on 4 vCPUs (Intel Xeon).", "r²SCAN single point, 7 runs (spin-polarised): from 15 s (18 atoms, 144 k-points, light settings) to 73 s (18 atoms, 384 k-points) on 16 vCPUs (Intel Xeon), summing to 4.0 min.", "r²SCAN relaxation (18 atoms, 196 k-points, spin-polarised, 6 steps): 2.5 min on 16 vCPUs (Intel Xeon).", "r²SCAN single point (18 atoms, 144 k-points, light settings): 12 s on 4 vCPUs (Intel Xeon).", "r²SCAN single point, 22 runs (spin-polarised): from 11 s (18 atoms, 75 k-points, light settings) to 1.7 min (36 atoms, 96 k-points) on 16 vCPUs (Intel Xeon), summing to 12 min.", "r²SCAN relaxation, 3 runs (spin-polarised): from 35 s to 60 s (both of those: 36 atoms, 45 k-points, 7 steps) on 16 vCPUs (Intel Xeon), summing to 2.2 min.", "r²SCAN single point with band energies, 2 runs (18 atoms, 144 k-points, spin-polarised): 36 s (bands at 18 k-points) and 43 s (bands at 151 k-points) on 16 vCPUs (Intel Xeon).", "Together these used 5.9 vCPU-hours."]}}